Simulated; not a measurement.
{"formula": "TaN", "space_group": "P-62m", "property": "core-level shift in X-ray photoemission", "of": {"line": "N 1s", "reference": "TiN, in space group 225"}, "method": {"name": "r²SCAN without spin–orbit coupling, with a core electron lifted to the Fermi level on one atom in a supercell of 54 atoms, and the valence electrons relaxed (ΔSCF). Our own script subtracts the reference crystal's result", "program": "VASP 6.6.1", "known_error": "In our tests on 43 lines of metals it missed the measured shifts by 0.3 eV on average, and Pd's and Pt's in intermetallics were about 0.6 too high."}, "notes": ["A positive shift is a higher binding energy than the reference's. The initial-state part is from the level's depth in the ground state, and the screening part is positive where the hole is screened less well than in the reference. Satellites, vibrations and surfaces are left out.", "The level's depth is from the crystal's own cell, and the screening part from two runs of the supercell with the same settings, with the hole and without. There the hole's atom is a species of its own, and the others may have softer PAW files.", "The reference was calculated at its measured structure."], "values": {"binding_energy_from_the_fermi_level_eV": 398.0, "binding_energy_shift_eV": 0.83, "initial_state_part_eV": 0.51, "screening_part_eV": 0.32, "counted_from": "the Fermi level", "reference_counted_from": "the Fermi level"}, "structure": {"cell": {"a": 5.201, "c": 2.908}, "sites": [["Ta", "1a", 0, 0, 0], ["Ta", "2d", "1/3", "2/3", 0.5], ["N", "3f", 0.3923, 0, 0]], "relaxed_in": "r²SCAN", "starting_structure": "a measured one from the Crystallography Open Database"}, "ground_state": {"method": "r²SCAN", "program": "our DFT code", "energy_above_hull_meV_per_atom": 0, "magnetic_order": "none"}, "run_times": {"this_property": ["VASP, r²SCAN ground state with its core levels, 2 runs: 31 s (6 atoms, 1,700 k-points) and 46 s (2 atoms, 22×22×22 k-mesh) on 16 vCPUs (AMD EPYC).", "VASP, r²SCAN ΔSCF core-level binding energy from a ground state and a core-hole run, 2 runs (54 atoms, 4×4×4 k-mesh): 6.1 to 8.6 min each on 16 vCPUs (AMD EPYC).", "Together these used 4.3 vCPU-hours.", "Its runs, timed or not, include those on its reference."]}}